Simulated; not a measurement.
{"formula": "AgCd2GaSe2S2", "space_group": "Cm", "property": "lattice thermal conductivity", "of": {"temperature_K": 300}, "method": {"name": "the phonons' Boltzmann equation with three-phonon, four-phonon and isotope scattering, and wave-like tunnelling between branches, on forces from r²SCAN+rVV10", "program": "The DFT code, phono3py 4.13 and FourPhonon 1.3, with our own scripts for the force constants", "known_error": "In our test of r²SCAN near 300 K on 7 crystals with such strongly damped phonons, it was typically a factor of 1.4 from the measured value, and mostly too low."}, "notes": ["Se and S are ordered here on sites with like surroundings, over which a real sample may mix them at random. The conductivity is the ordered model's. Scattering by disorder is left out, so the disordered alloy's may be several times lower, above all where it mixes unlike masses.", "The conductivity is a mean over directions, for the perfect lattice as it is at 0 K, whether or not that survives to this temperature.", "The force constants were fitted to the forces in 178 randomly displaced supercells, with Born charges found by perturbation theory with r²SCAN.", "The strongest bonds set the cubic forces' share, which says little of a loosely held atom.", "The carriers' medians are weighted by the heat that each mode carries, and that of the free path needn't be the product of the other two. These medians follow whichever modes still carry the heat, so more scattering can raise them.", "Branches are counted from the lowest at each wavevector.", "The phonons' mesh has 1,350 wavevectors, and a listed mode's share of the heat is that of all its equivalent wavevectors together. The modes nearest Γ also stand for the longer waves that the mesh misses, so their shares, and those of the lowest frequencies, depend on the mesh. The four-phonon rates are sampled at random, so the lifetime and share of a mode that is scattered mostly that way can be far off.", "Tunnelling between branches is in the conductivity, and is left out of the shares of the heat and of the medians.", "An element's sites are numbered in the order in which the structure lists them.", "Wavevectors q are in the reciprocal axes of the conventional cell.", "The remaining notes are on the crystal's structure and ground state.", "r²SCAN+rVV10 puts Cu's and Ag's filled d levels too high, so such a compound's gap is typically 0.6 to 1.1 eV too narrow, and can close."], "caution": "Some of these results are doubtful; see the notes after them.", "structure": {"cell": {"a": 14.988, "b": 4.046, "c": 7.223, "beta": 115.86}, "sites": [["Ag", "2a", 0, 0, 0], ["Cd", "2a", 0.2117, 0, 0.882], ["Cd", "2a", 0.7344, 0, 0.4397], ["Ga", "2a", 0.4801, 0, 0.4591], ["Se", "2a", 0.3009, 0, 0.2993], ["Se", "2a", 0.8032, 0, 0.8294], ["S", "2a", 0.024, 0, 0.6654], ["S", "2a", 0.5487, 0, 0.2384]], "relaxed_in": "r²SCAN+rVV10", "starting_structure": "a calculated one from the Alexandria database"}, "values": {"conductivity_W_per_m_K": 0.97, "conductivity_by_axis_W_per_m_K": {"a": 0.76, "b": 1.2, "c": 0.92}, "principal_conductivities_W_per_m_K": [0.76, 0.96, 1.2], "isotopically_pure_conductivity_W_per_m_K": 0.98, "conductivity_in_100_nm_grains_W_per_m_K": 0.77, "conductivity_by_axis_within_one_100_nm_grain_W_per_m_K": {"a": 0.59, "b": 1.0, "c": 0.72}, "frequency_below_which_heat_is_carried_in_100_nm_grains_cm-1": {"50%": 36, "90%": 111}, "percent_of_heat_by_the_lowest_three_branches_in_100_nm_grains": 49, "lattice_thermal_diffusivity_mm2_per_s": 0.62, "isochoric_heat_capacity_MJ_per_m3_K": 1.58, "heat_carriers": {"median_free_path_nm": 8.9, "median_speed_km_per_s": 1.4, "median_lifetime_ps": 7.4, "percent_of_heat_capacity_that_carries_half_the_heat": 1.3}, "frequency_below_which_heat_is_carried_cm-1": {"50%": 28, "90%": 96}, "percent_of_heat_by_frequency_cm-1": {"0 to 20": 34, "20 to 40": 30, "40 to 60": 14, "60 to 80": 7, "80 to 100": 5, "100 to 120": 3, "120 to 140": 2, "over 140": 5}, "percent_of_heat_by_branch": {"1": 21, "2": 27, "3": 11, "4": 6, "5": 6, "6": 4, "7 to 24": 24}, "modes_that_carry_the_most_heat": [{"branch": 1, "at": "q = (0, 0, 1/9)", "equivalent_wavevectors": 2, "frequency_cm-1": 10, "speed_km_per_s": 1.6, "lifetime_ps": 140, "percent_of_heat": 2.5}, {"branch": 1, "at": "q = (0, 1/15, 0)", "equivalent_wavevectors": 2, "frequency_cm-1": 8, "speed_km_per_s": 1.6, "lifetime_ps": 140, "percent_of_heat": 2.5}, {"branch": 2, "at": "q = (0, 0, 1/9)", "equivalent_wavevectors": 2, "frequency_cm-1": 10, "speed_km_per_s": 2.1, "lifetime_ps": 83, "percent_of_heat": 2.4}, {"branch": 3, "at": "q = (1/5, 0, 0)", "equivalent_wavevectors": 2, "frequency_cm-1": 20, "speed_km_per_s": 3.5, "lifetime_ps": 32, "percent_of_heat": 2.3}, {"branch": 2, "at": "q = (0, 1/15, 0)", "equivalent_wavevectors": 2, "frequency_cm-1": 10, "speed_km_per_s": 1.8, "lifetime_ps": 92, "percent_of_heat": 2.1}, {"branch": 2, "at": "q = (1/5, 0, 0)", "equivalent_wavevectors": 2, "frequency_cm-1": 7, "speed_km_per_s": 1.3, "lifetime_ps": 170, "percent_of_heat": 1.8}, {"branch": 2, "at": "q = (1/5, 1/15, 0)", "equivalent_wavevectors": 4, "frequency_cm-1": 14, "speed_km_per_s": 2.0, "lifetime_ps": 36, "percent_of_heat": 1.6}, {"branch": 2, "at": "q = (1/5, 0, −1/9)", "equivalent_wavevectors": 2, "frequency_cm-1": 9, "speed_km_per_s": 1.6, "lifetime_ps": 96, "percent_of_heat": 1.6}], "heat_capacity_weighted_anharmonic_linewidth_percent_of_frequency": 4.2, "cubic_forces_at_classical_thermal_displacements_percent_of_harmonic": 24, "four_phonon_percent_of_heat_carrying_phonons_scattering": 31, "tunnelling_percent_of_conductivity": 10}, "ground_state": {"method": "r²SCAN+rVV10", "program": "dft", "energy_above_hull_meV_per_atom": 84, "magnetic_order": "none"}, "notes_on_the_results": {"notes": ["The direction of the lowest principal value lies along a.", "The conductivity would be 54% higher without four-phonon scattering, and 1% lower in the relaxation-time approximation.", "Our own correction for the longest sound waves, which phono3py's mesh samples poorly, gives 11% of the conductivity.", "The grains' walls are taken to scatter every phonon. The conductivity in grains includes 0.10 W/(m K) of tunnelling, which was calculated again with the walls' scattering added to the modes' widths. The values by axis within one grain include tunnelling.", "Tunnelling isn't calculated again for the mean values without four-phonon scattering and with one isotope of each element, but is held at 0.10 W/(m K).", "By the fitted force constants, the lowest optical mode at Γ is 24 cm⁻¹, moving the atoms mostly along b, with 58% of its kinetic energy on Ag, 20% on Cd (17% on Cd1) and 13% on Se (11% on Se2); and the lowest mode of the waves that double the cell, at the zone-boundary point q = (1, 0, 0), is 19 cm⁻¹, moving the atoms mostly along c, with 40% of its kinetic energy on Cd (28% on Cd1 and 13% on Cd2), 26% on Se (15% on Se2 and 12% on Se1) and 20% on Ag. Under 40 cm⁻¹ the fit can be off by tens of cm⁻¹, and can hide a weak instability. A mode can be low because its atoms are heavy, so these shares needn't show which atom is held most loosely.", "At 300 K its phonons are strongly damped. Heat then also shifts their frequencies, which is left out, and can change the value by a third or more.", "A separate calculation of its harmonic spectrum, by frozen waves, found no imaginary mode at its own wavevectors.", "The remaining notes are on the crystal's structure and ground state.", "Learned potentials relaxed some other structures of this formula and put them higher, and DFT didn't calculate them, so one may still be lower."]}, "run_times": {"this_property": ["Drawing of randomly displaced supercells: 2 s on 4 vCPUs (AMD EPYC).", "r²SCAN+rVV10 single point, 36 runs: from 26 s (24 atoms, 3×3×3 k-mesh) to 5.6 min (32 atoms, 3×3×3 k-mesh) on 4 vCPUs, summing to 62 min.", "r²SCAN+rVV10 single point, 126 runs: from 10 s (24 atoms, 3×3×3 k-mesh) to 79 s (24 atoms, 100 k-points) on 16 vCPUs, summing to 57 min.", "r²SCAN+rVV10 single point, 20 runs: from 3 s (40 atoms, 18 k-points) to 4 s (24 atoms, 48 k-points) on one H100 GPU, summing to 73 s.", "r²SCAN DFPT permittivity and Born charges with their ground state (8 atoms, 200 k-points, further k-points of its own for the field's response): 3.3 min on 16 vCPUs (Intel Xeon).", "phono3py and FourPhonon, phonon Boltzmann transport with three-phonon scattering and randomly sampled four-phonon processes, after a fit of force constants to given forces (8 atoms, 1,350 three-phonon q-points): 5.0 min on 16 vCPUs (Intel Xeon).", "Together these used 21 vCPU-hours and 73 s of an H100."]}}